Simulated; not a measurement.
{"formula": "Cu2ZnSnSe3S", "space_group": "P1", "property": "point defect", "of": {"defect": "interstitial H"}, "method": {"name": "HSE06 supercell at one k-point, with the atoms held where r²SCAN left them after a search in PBEsol, and corrected for its size", "program": "VASP 6.6.1, with our DFT code for the band gap and the permittivities, and pydefect 0.10.1 for the correction", "known_error": "Hydrogen's levels were 0.09 eV from measured ones on average in eight semiconductors."}, "notes": ["A shallow level's depth isn't the hybrid's own, since the model takes its mass and permittivity from the study in r²SCAN.", "The remaining notes are on the crystal's structure and ground state.", "r²SCAN puts Cu's and Ag's filled d levels too high, so such a compound's gap is typically 0.6 to 1.1 eV too narrow, and can close."], "caution": "Some of these results are doubtful; see the notes after them.", "values": {"host_band_gap_eV": 0.91, "stable_charges": [1, 0], "transition_levels": [{"charges": "+1/0", "above_valence_band_eV": 0.91, "below_conduction_band_eV": 0.0, "kind": "shallow donor"}]}, "structure": {"cell": {"a": 5.625, "b": 5.627, "c": 6.872, "alpha": 114.05, "beta": 113.9, "gamma": 90.16}, "sites": [["Cu", "1a", 0, 0, 0], ["Cu", "1a", 0.2953, 0.7635, 0.5282], ["Zn", "1a", 0.5277, 0.4827, 0.0084], ["Sn", "1a", 0.7702, 0.2402, 0.5157], ["Se", "1a", 0.1623, 0.6411, 0.7755], ["Se", "1a", 0.3739, 0.373, 0.2542], ["Se", "1a", 0.9134, 0.8537, 0.2547], ["S", "1a", 0.6448, 0.1129, 0.7714]], "relaxed_in": "r²SCAN", "starting_structure": "a calculated one from the Materials Project"}, "ground_state": {"method": "r²SCAN", "program": "our DFT code", "energy_above_hull_meV_per_atom": 16, "magnetic_order": "none"}, "notes_on_the_results": {"notes": ["Charges from +1 to −1 were calculated, in a supercell of 48 atoms whose images lie 10.5 Å apart. There, at one mean-value k-point, away from Γ, VASP relaxed twelve defect structures with PBEsol, and then, with r²SCAN, the best at each charge that the defect held. A relaxation stops, often at its first step in the second functional, once it is predicted to gain under 4 meV more in the first or 8 meV in the second, and that gain is counted. One that runs out of steps may have up to 50 meV left. The size correction (after Kumagai and Oba) uses a static permittivity of 12.4 to 13.3 by axis, from our DFT code's perturbation theory with r²SCAN. That functional gives this crystal a direct gap of only 0.19 eV, so the permittivity is a rough one, from a coarse k-mesh that avoids the points of high symmetry.", "VASP then ran HSE06 on three of the defect's structures and on the perfect cell, with the atoms held. Those are the states that were stable in r²SCAN or might become so, and the hybrid hasn't tested any other charge. The valence-band top is the perfect cell's highest level, moved by r²SCAN's step from its k-point to the true top, and the gap of 0.9 eV is HSE06's by our DFT code. These values leave out spin–orbit coupling, which narrows the ground state's gap by 0.02 eV.", "As the Fermi level rises through the gap, the defect's charge goes from +1 to 0. (+1/0) is shallow: no deeper state of its electron was found, and a hydrogen-like model with a calculated band mass of 0.099 free-electron masses binds it by under 0.01 eV. No negative state was found to be stable in the gap (though the crossing (+1/−1) lies only 0.02 eV inside the conduction band).", "Counting from the valence-band top, the study from r²SCAN's energies, in the same gap, has (+1/0) shallow, under 0.01 eV from the conduction-band bottom by a hydrogen-like model; (0/−1) at 0.91 eV.", "At a charge of +1, it has 1 S at 1.40 Å, and one Cu atom has moved 0.8 Å away from it.", "Only its likeliest places were calculated, so a lower one may have been missed. With so narrow a gap in r²SCAN the bands are far from parabolic, so the band mass is rough, and so is a shallow level's depth. Only the nearest neighbours are listed, so longer bonds may be left out."]}, "run_times": {"this_property": ["Our DFT code, r²SCAN single point (8 atoms, 4×4×4 k-mesh): 30 s on 4 vCPUs (Intel Xeon Platinum 8124M).", "Our DFT code, HSE06 single point with band energies, 2 runs (8 atoms, 100 k-points): 83 s (bands at 2 k-points) and 3.5 min (bands at 7 k-points) on 16 vCPUs.", "Our DFT code, HSE06 single point (8 atoms, 100 k-points): 2.8 min on 16 vCPUs (AMD EPYC).", "Our DFT code, r²SCAN single point with band energies (8 atoms, 5×5×5 k-mesh, bands at 4 k-points): 17 s on 4 vCPUs (Intel Xeon 6975P-C).", "Our DFT code, r²SCAN DFPT permittivity and Born charges with their ground state (8 atoms, 4×4×4 k-mesh): 10 min on 4 vCPUs (AMD EPYC 9R45).", "Our DFT code, r²SCAN DFPT Γ-point phonons with their ground state (8 atoms, 4×4×4 k-mesh): 4.3 min on 4 vCPUs (Intel Xeon 6975P-C).", "pydefect, finite-size charge corrections, 14 runs: 2 s each on 4 vCPUs, summing to 28 s.", "Its runs, timed or not, include those on the perfect crystal, and the semilocal search for the defect's structures."]}}